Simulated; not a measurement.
{"formula": "Cs2RbGe2Cl7", "space_group": "C2/m", "property": "refractive index and optical absorption", "method": {"name": "r²SCAN+rVV10 by independent particles, moved to HSE06's gap, without excitons, local fields, phonons or spin–orbit coupling", "program": "dft", "known_error": "In our tests on 54 crystals with direct gaps over 1.2 eV, it missed the refractive index measured below the gap by 3% on average, while Abbe numbers were about a quarter too high, and absorption near the edge was often only half the measured."}, "notes": ["The onsets share the error of HSE06's gap. In our tests on 31 oxides and halides of Zn, Cd, Ga, In, Ge, Sn or Sb, HSE06's gap was nearly always narrower than the measured one, by 0.55 eV on average.", "Coordinates of k are in the reciprocal axes of the conventional cell.", "The remaining notes are on the crystal's structure and ground state.", "The gap of a halide in r²SCAN+rVV10 is typically 25 to 35% too narrow, by our tests."], "values": {"refractive_index_at_long_wavelengths": 1.95, "electronic_permittivity": 3.81, "refractive_index_at_589_nm": 2.09, "refractive_index_at_589_nm_by_polarisation": {"perpendicular to the ab plane": 2.05, "along a": 2.09, "along b": 2.13}, "birefringence_at_long_wavelengths": 0.026, "birefringence_at_589_nm": 0.077, "abbe_number": null, "onset_of_direct_absorption_at_1_per_μm_eV": 2.59, "onset_above_band_gap_eV": 0.02, "onset_of_direct_absorption_at_10_per_μm_eV": 3.35, "direct_absorption_at_589_nm_per_μm": 0, "efficiency_of_an_ideal_solar_cell_0.5_μm_thick_by_direct_absorption_percent": 10.6}, "structure": {"cell": {"a": 7.438, "b": 7.515, "c": 14.026, "beta": 103.8}, "sites": [["Cs", "4i", 0.1828, 0, 0.3612], ["Rb", "2a", 0, 0, 0], ["Ge", "4i", 0.3924, 0, 0.8061], ["Cl", "2b", 0, 0.5, 0], ["Cl", "4i", 0.2954, 0, 0.612], ["Cl", "8j", 0.1761, 0.2302, 0.8167]], "relaxed_in": "r²SCAN+rVV10", "starting_structure": "a calculated one from the Alexandria database"}, "ground_state": {"method": "r²SCAN+rVV10", "program": "dft", "energy_above_hull_meV_per_atom": 26, "magnetic_order": "none"}, "notes_on_the_results": {"notes": ["Every transition is moved up by 0.46 eV, which makes the least direct gap 2.59 eV, as in HSE06. The band gap in HSE06 is 2.57 eV, and without phonons nothing is absorbed between the two.", "The transition across r²SCAN+rVV10's least direct gap, at the zone-boundary point k = (1, 0, −0.5), is allowed: its Kane energy 2|p|²/m is 2.90 eV, as a mean over polarisations. Another strong transition lies only 0.08 eV higher, and isn't counted.", "Some polarisation reaches 1 per μm at 2.59 eV, and at 3.11 eV all of them do, a spread of 0.51 eV. The first polarisation lies along b and the last nearly perpendicular to the ab plane, 90° apart.", "Up to 10 eV, the mean ε₂, smoothed by 0.1 eV, has 5 peaks, of which the lowest in energy and the most prominent are 2.9 at 3.9 eV, 2.9 at 4.8 eV, 2.9 at 6.5 eV and 2.5 at 8.2 eV.", "The mean index rises by 0.2343 from 656 to 486 nm, for an Abbe number of 4.7, which doesn't count, since the crystal absorbs at or near those wavelengths.", "Sunlight (AM1.5G) offers 5.4 mA/cm² above the band gap of 2.57 eV, of which a film 500 nm thick on a mirror, with no reflection at its front, absorbs 5.1. With only the radiative loss of a perfect absorber with that gap, a film's efficiency would be 10.6%."]}, "run_times": {"this_property": ["HSE06 single point with band energies (12 atoms, 30 k-points, bands at 1 k-point): 13 s on 16 vCPUs (Intel Xeon).", "r²SCAN+rVV10 single point with independent-particle optics (12 atoms, 48 k-points, 119 bands, k·p interpolation between the k-points): 88 s on 4 vCPUs (Intel Xeon).", "r²SCAN+rVV10 single point with independent-particle optics (12 atoms, 48 k-points, 1 k-point for the optics, 24 empty bands): 19 s on 4 vCPUs (AMD EPYC).", "Together these used 11 vCPU-minutes."]}}